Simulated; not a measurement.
{"formula": "Mg2GaTaN4", "space_group": "Pmn2_1", "property": "spin–orbit splittings at the band edges", "method": {"name": "r²SCAN with spin–orbit coupling", "program": "dft", "known_error": "In our tests on 11 semiconductors with no atom heavier than tellurium, r²SCAN's split-off energies were typically 5% under the measured ones (in Carrier and Wei, arXiv:cond-mat/0403409), while its gaps are usually too narrow, and its spin splittings have had only one test against measurement (Sakano et al., arXiv:1205.3005)."}, "notes": ["The bands, and so the gap, were made self-consistent with spin–orbit coupling, with no atom moved.", "Coordinates of k are in the reciprocal axes of the conventional cell.", "The remaining notes are on the crystal's structure and ground state.", "The gap in r²SCAN is typically 20 to 30% too narrow, by our tests."], "values": {"r²SCAN_gap_without_the_coupling_eV": 3.58, "r²SCAN_gap_with_the_coupling_eV": 3.55, "valence_top_at": "near k = (0.02, 0, 0.4)", "conduction_bottom_at": "near k = (0, 0.25, 0)", "valence_spin_splitting_meV": 2, "conduction_spin_splitting_meV": 63}, "structure": {"cell": {"a": 6.621, "b": 5.839, "c": 5.23}, "sites": [["Mg", "4b", 0.2497, 0.1668, 0], ["Ga", "2a", 0, 0.3329, 0.4935], ["Ta", "2a", 0, 0.6603, 0.9943], ["N", "2a", 0, 0.3493, 0.1199], ["N", "2a", 0, 0.6479, 0.6251], ["N", "4b", 0.2484, 0.8201, 0.096]], "relaxed_in": "r²SCAN", "starting_structure": "a calculated one from the Alexandria database"}, "ground_state": {"method": "r²SCAN", "program": "dft", "energy_above_hull_meV_per_atom": 62, "magnetic_order": "none"}, "notes_on_the_results": {"notes": ["Without the coupling, neither edge is a threefold level that lies clear of the other bands, so no split-off energy is given.", "Spins at the valence edge: the band's two branches lie 2.0 meV apart. The edge lies 0.127 Å⁻¹ from the zone-boundary point k = (0, 0, 0.5), where time reversal makes them meet, and 42 meV higher than the band there. That is more than the splitting, so the edge has been moved by something else, and no linear coefficient describes it.", "Spins at the conduction edge: the band's two branches lie 63 meV apart, with their spins along [1 0 0]. The edge is a valley away from the k-points at which time reversal makes them meet, so it has no linear coefficient. Of such points the band comes nearest to the edge at Γ, 62 meV higher, near which its branches part by 2αk, with α of 0.11 eV Å along [1 0 0], 0.08 along [0 1 0], and next to nothing at right angles to both."]}, "run_times": {"this_property": ["r²SCAN+SOC single point with band energies (16 atoms, 48 k-points, with a search for the band edges over many further k-points): 44 s on 16 vCPUs (AMD EPYC)."]}}